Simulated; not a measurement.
{"formula": "CuPS3", "space_group": "P4_2/mnm", "property": "Seebeck coefficient against doping and temperature", "of": {"carriers": "holes"}, "method": {"name": "Boltzmann equation at a constant relaxation time, on HSE06's bands with spin–orbit coupling, as our own script fitted them to its levels and r²SCAN's", "program": "The DFT code and BoltzTraP2 26.3.1"}, "notes": ["BoltzTraP2 interpolated the bands from 105 k-points that symmetry leaves distinct, and misses further points near the edges by about 3 meV.", "Each mass is that of one parabolic band with as many holes and the same conductivity or Seebeck coefficient.", "The values without an axis are for grains of all orientations side by side.", "While one sign of carrier conducts, the coefficient depends on how the relaxation time changes with energy, and not on its length. The second set of values has scattering in proportion to the density of states, which in doped crystals missed measurements by more, nearly always falling short, and sometimes had the wrong sign.", "Doping only moves the Fermi level in the static crystal's bands, which is crude at 10²¹ per cm³. Phonon drag and polarons are left out, and whether the crystal can be so doped or so heated isn't calculated.", "The remaining notes are on the crystal's structure and ground state.", "r²SCAN puts Cu's and Ag's filled d levels too high, so such a compound's gap is typically 0.6 to 1.1 eV too narrow, and can close."], "caution": "Some of these results are doubtful; see the notes after them.", "structure": {"cell": {"a": 5.318, "c": 14.903}, "sites": [["Cu", "4d", 0, 0.5, 0.25], ["P", "4e", 0, 0, 0.0957], ["S", "4f", 0.2089, 0.2089, 0], ["S", "8j", 0.2671, 0.2671, 0.3366]], "relaxed_in": "r²SCAN", "starting_structure": "a calculated one from the Materials Project"}, "values": {"net_doping_per_cm3": [1e+18, 1e+19, 1e+20, 1e+21], "seebeck_coefficient_microvolt_per_K": {"300 K": [654, 456, 263, 100], "600 K": [745, 547, 350, 165], "900 K": [794, 596, 398, 206]}, "seebeck_coefficient_with_scattering_by_density_of_states_microvolt_per_K": {"300 K": [597, 400, 210, 65], "600 K": [691, 493, 297, 114], "900 K": [743, 545, 348, 158]}, "seebeck_coefficient_by_axis_microvolt_per_K": {"a": {"300 K": [661, 463, 269, 100], "600 K": [746, 548, 351, 163], "900 K": [792, 594, 396, 203]}, "c": {"300 K": [606, 408, 213, 101], "600 K": [737, 539, 345, 184], "900 K": [809, 611, 415, 230]}}, "conductivity_over_relaxation_time_1e18_per_ohm_m_s": {"300 K": [0.017, 0.17, 1.6, 13], "600 K": [0.013, 0.13, 1.3, 11], "900 K": [0.01, 0.1, 1.0, 9.3]}, "conductivity_over_relaxation_time_by_axis_1e18_per_ohm_m_s": {"a": {"300 K": [0.022, 0.22, 2.1, 18], "600 K": [0.017, 0.17, 1.7, 15], "900 K": [0.014, 0.14, 1.4, 13]}, "c": {"300 K": [0.0063, 0.062, 0.56, 2.8], "600 K": [0.0037, 0.037, 0.36, 3.0], "900 K": [0.0031, 0.031, 0.3, 2.8]}}, "fermi_level_below_the_valence_band_top_eV": {"300 K": [-0.14, -0.08, -0.01, 0.08], "600 K": [-0.33, -0.21, -0.09, 0.05], "900 K": [-0.55, -0.37, -0.19, 0.0]}, "conductivity_mass_in_electron_masses": {"300 K": [1.7, 1.7, 1.8, 2.2], "600 K": [2.2, 2.2, 2.3, 2.5], "900 K": [2.7, 2.8, 2.8, 3.0]}, "seebeck_mass_in_electron_masses": {"300 K": [3.5, 3.5, 3.5, 3.6], "600 K": [3.5, 3.5, 3.5, 3.5], "900 K": [3.4, 3.4, 3.4, 3.4]}, "highest_power_factor_over_relaxation_time_1e10_W_per_m_K2_s": {"300 K": 14, "600 K": 30, "900 K": 39}, "doping_at_that_power_factor_per_cm3": {"300 K": 4e+20, "600 K": 1e+21, "900 K": 1e+21}, "seebeck_coefficient_at_that_power_factor_microvolt_per_K": {"300 K": 152, "600 K": 168, "900 K": 206}, "gap_of_these_bands_eV": 2.23}, "ground_state": {"method": "r²SCAN", "program": "dft", "energy_above_hull_meV_per_atom": 0, "magnetic_order": "none"}, "notes_on_the_results": {"notes": ["The bands are r²SCAN's, corrected by a fit to HSE06's own levels at 48 k-points. Near the edges the fit misses a point that is left out of it by about 17 meV, on average.", "The bands have a gap of 2.23 eV, against a gap of 1.41 eV in r²SCAN with spin–orbit coupling.", "Within 0.3 eV of their top, the valence bands have maxima at a point near k = (0.39, 0.39, 0) (4 valleys), at A (one valley, 0.09 eV lower), at Z (one valley, shared by 2 bands, 0.13 eV lower), at Γ (one valley, 0.27 eV lower) and further off at other points. Here k is in the reciprocal axes of the conventional cell. Near the conduction band's bottom the fit misses one of HSE06's own levels by 41 meV. Valleys with a barrier of under 15 meV between them count as one.", "The highest power factor is sought among the dopings of 10¹⁷ to 10²¹ per cm³ that give the coefficient the carriers' own sign, and leave the Fermi level within 0.5 eV of the gap. At 900 K it is still rising at one of those limits."], "on_the_method": {"known_error": "In our only tests with gaps over 1 eV in r²SCAN, on three oxides and TiCoSb, whose gaps reach 2.2 eV, it fell short of all 14 measured coefficients, typically by a third."}}, "run_times": {"this_property": ["r²SCAN+SOC single point with band energies, 6 runs (20 atoms, 32 k-points): from 14 s (bands at 6 k-points) to 58 s (bands at 86 k-points) on 16 vCPUs (AMD EPYC), summing to 2.8 min.", "Gaussian-process model of a hybrid's correction to the bands, 4 runs: 1 s each on 4 vCPUs (AMD EPYC), summing to 4 s.", "HSE06+SOC single point with band energies, 6 runs (20 atoms, 16 k-points, light settings): from 1.7 min to 2.4 min (both of those: bands at 6 k-points) on 32 vCPUs (AMD EPYC), summing to 13 min.", "BoltzTraP2, band interpolation and Boltzmann transport (20 atoms, 15 bands, 105 irreducible k-points): 3 s on 4 vCPUs (AMD EPYC).", "BoltzTraP2, band interpolation and search for valleys (20 atoms, 15 bands, 105 irreducible k-points): 2 s on 4 vCPUs (AMD EPYC).", "Together these used 7.6 vCPU-hours."]}}